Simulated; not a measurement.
{"formula": "Li3MnO2F2", "space_group": "Cmmm", "property": "relaxed structure and formation energy", "method": {"name": "r²SCAN+U (U = 1.7 eV on Mn)", "program": "dft", "known_error": "On oxides and halides with a U in our tests, it missed measured formation enthalpies by 0.03 eV per atom and volumes by 1% on average. Its competing phases and elements may have used any of our builds. Put on one zero, their energies agreed within 0.13 meV per atom in nine of ten, but about one magnetic run in fifty ended in another state."}, "notes": ["A learned potential took the relaxation's first steps, and DFT finished it. No distortion of lower symmetry was looked for, except any that an order of spins or orbitals brings, so the crystal may be unstable against one.", "The hull is built from a list of measured and predicted phases of these elements, in the same method. Most of those were relaxed by a learned potential and then loosely by DFT, which in a few left the potential's cell as it was.", "The energies of the metals with a U, and of O₂, F₂ and Cl₂, each have a shift that is fitted to measured formation enthalpies.", "In our tests on fluorides of Cr and Co, the method favoured the metal's higher valence by about 0.2 eV per metal atom, which bears on the energy above the hull.", "A label such as Li1 counts that element's sites, in the structure's order.", "The formation energy is relative to bcc Li, Mn's fitted energy, O₂'s fitted energy and F₂'s fitted energy.", "The relaxed crystal is itself among the listed phases, one from the Materials Project.", "Its gap is called direct or indirect in the zone of the magnetic cell, which is twice as large as the crystal's primitive cell and folds its bands.", "In our tests on oxides, the gap in r²SCAN with a U missed measured ones by 0.5 eV on average, and was about as often too wide as too narrow.", "r²SCAN+U can choose the wrong magnetic order, or give one to a crystal that really has none."], "caution": "Some of these results are doubtful; see the notes after them.", "structure": {"cell": {"a": 5.701, "b": 8.71, "c": 2.805}, "sites": [["Li", "2a", 0, 0, 0], ["Li", "4f", 0.25, 0.25, 0.5], ["Mn", "2b", 0.5, 0, 0], ["O", "4h", 0.272, 0, 0.5], ["F", "4i", 0, 0.2394, 0]], "relaxed_in": "r²SCAN+U (U = 1.7 eV on Mn)", "before_relaxation": {"source": "a calculated one from the Materials Project", "space_group": "Cmmm", "cell": {"a": 5.809, "b": 8.883, "c": 2.852}, "sites": [["Li", "2a", 0, 0, 0], ["Li", "4f", 0.25, 0.25, 0.5], ["Mn", "2b", 0.5, 0, 0], ["O", "4h", 0.2729, 0, 0.5], ["F", "4i", 0, 0.2397, 0]]}}, "values": {"formation_energy_eV_per_atom": -2.646, "energy_above_hull_meV_per_atom": 34, "band_gap_eV": 3.17, "gap_is_direct": false, "least_direct_gap_eV": 3.2, "density_g_per_cm3": 3.48, "volume_Å3_per_atom": 8.71, "magnetic_order": "antiferromagnetic", "kind_of_order_is_decided_in_this_method": true, "net_moment_μB_per_formula_unit": 0.0, "dimensions_of_bonding": 3, "is_polar": false, "nearest_neighbours_Å": {"Mn–O": 1.91, "Li–F": 2.0}, "neighbours": {"Li1": "2 F at 2.09 Å and 4 O at 2.09 Å [LiF₂O₄ octahedron, angles 84 to 96°]", "Li2": "4 F at 2.00 Å and 2 O at 2.18 Å [LiF₄O₂ octahedron]", "Mn": "4 O at 1.91 Å and 2 F at 2.27 Å [MnO₄F₂ octahedron, uneven bonds, angles 86 to 94°]", "O": "2 Mn at 1.91 Å and 4 Li (2 at 2.09 and 2 at 2.18 Å)", "F": "5 Li (4 at 2.00 and 1 at 2.09 Å) and 1 Mn at 2.27 Å"}, "shortest_distances_of_other_pairs_Å": {"Li–Li": 2.8, "Mn–Mn": 2.8, "Li–Mn": 2.85}, "lowest_mixture_of_other_formulas": [{"formula": "LiF", "space_group": "Fm-3m", "share_of_atoms": 0.5, "formation_energy_eV_per_atom": -3.182, "structure_is_from": "the Materials Project"}, {"formula": "LiMnO2", "space_group": "P2_1/c", "share_of_atoms": 0.5, "formation_energy_eV_per_atom": -2.177, "structure_is_by_analogy": true}], "energy_above_that_mixture_meV_per_atom": 34}, "notes_on_the_results": {"notes": ["Through its 4 O and 2 F, Li1 shares edges with 10 Li and 2 Mn, and corners with 6 Mn. Through its 2 O and 4 F, Li2 shares edges with 8 Li and 4 Mn, and corners with 6 Li (Li–F/O–Li 173 to 175°). Through its 4 O and 2 F, Mn shares edges with 10 Li and 2 Mn, and corners with 6 Li.", "The LiMnO₂ in the mixture lies 10 meV per atom below a measured form, which is in space group Pmmn (COD 4001898).", "Learned potentials relaxed some other structures of this formula and put them higher, and DFT didn't calculate them, so one may still be lower. The nearest is in space group P2/c, and is estimated to lie about 45 meV per atom higher.", "Occupations of the d shells' natural orbitals, out of 1 for each spin, with U = 1.7 eV on Mn: Mn, majority 1.00 × 3, 0.98, 0.47 and minority 0.27, 0.11, 0.10, 0.09, 0.08.", "The electrons with a U may settle in several states, and this is the lowest that a search found in this cell."]}, "run_times": {"relaxation_and_ground_state": ["r²SCAN+U single point, 14 runs (spin-polarised): from 3 s (8 atoms, 120 k-points) to 16 s (32 atoms, 30 k-points, light settings) on 4 vCPUs, summing to 1.8 min.", "r²SCAN+U single point (16 atoms, 280 k-points, spin-polarised): 11 s on 16 vCPUs (Intel Xeon).", "r²SCAN+U search for the lowest filling of the orbitals, 2 runs (spin-polarised, light settings): 5 s (8 atoms, 45 k-points) and 8 s (16 atoms, 24 k-points) on 4 vCPUs (Intel Xeon).", "r²SCAN+U relaxation (8 atoms, 120 k-points, spin-polarised, 6 steps): 12 s on 4 vCPUs (Intel Xeon).", "r²SCAN+U relaxation (16 atoms, 280 k-points, spin-polarised, 6 steps): 10 s on 16 vCPUs (AMD EPYC).", "r²SCAN+U single point with band energies, 3 runs (16 atoms, 280 k-points, spin-polarised): from 14 s (bands at 17 k-points) to 16 s (bands at 37 k-points) on 16 vCPUs (Intel Xeon), summing to 46 s.", "Together these used 27 vCPU-minutes."]}}